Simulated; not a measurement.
{"formula": "Sr4As2N", "space_group": "I4/mmm", "property": "plasma frequency and Fermi velocity", "method": {"name": "r²SCAN+rVV10", "program": "The DFT code and BoltzTraP2 26.3.1", "known_error": "In our tests on 28 metals, its plasma frequencies missed the measured ones by 13% in the median and were mostly too high, most of all in the magnets Fe and FeSn, at 1.7 and 2.6 times the measured."}, "notes": ["BoltzTraP2 interpolated the bands from 108 irreducible k-points. The sums over the Fermi surface are at 300 K, without spin–orbit coupling. The plasma frequency is Drude's, unscreened. All electrons are taken to have one mean free path λ, which isn't calculated. Correlations that make electrons heavier are left out.", "These are the figures of the magnetic order that is given, and can change much with that order.", "The remaining notes are on the crystal's structure and ground state.", "r²SCAN+rVV10 can give a metal moments that are too large, or that the real one lacks, and can choose the wrong order."], "caution": "The crystal's structure or ground state is in some doubt; see the notes after the results.", "values": {"plasma_frequency_eV": 2.14, "rms_fermi_velocity_1e5_m_per_s": 3.26, "resistivity_times_mean_free_path_1e-16_ohm_m2": 36.7, "lowest_plasma_frequency_eV": 1.35, "highest_plasma_frequency_eV": 2.44, "resistivity_times_mean_free_path_along_best_axis_1e-16_ohm_m2": 29.2, "resistivity_times_mean_free_path_along_worst_axis_1e-16_ohm_m2": 74.8, "spin_polarisation_of_current_percent": -43}, "structure": {"cell": {"a": 4.9, "c": 16.203}, "sites": [["Sr", "4c", 0, 0.5, 0], ["Sr", "4e", 0, 0, 0.171], ["As", "4e", 0, 0, 0.3639], ["N", "2a", 0, 0, 0]], "relaxed_in": "r²SCAN+rVV10", "starting_structure": "a calculated one from the Alexandria database"}, "ground_state": {"method": "r²SCAN+rVV10", "program": "dft", "energy_above_hull_meV_per_atom": 75, "magnetic_order": "ferromagnetic", "kind_of_order_is_decided_in_this_method": false}, "notes_on_the_results": {"notes": ["The plasma frequency is 2.44 eV in the ab plane and 1.35 along c, with a root mean square of 2.14.", "The resistivity times λ is 29.2 × 10⁻¹⁶ Ω m² in the ab plane and 74.8 along c, with a harmonic mean of 36.7.", "The mean plasma frequency is 1.15 eV for the majority spin and 1.81 eV for the minority spin, which add in squares. In these sums the two spins have 0.19 and 0.27 states per eV and atom, with root-mean-square velocities of 2.69 and 3.62 × 10⁵ m/s. With one relaxation time, the current's spin polarisation is 43%, in favour of the minority spin.", "The remaining notes are on the crystal's structure and ground state.", "The magnetic order is undecided, since the lowest states are too close to rank with confidence."]}, "run_times": {"this_property": ["r²SCAN+rVV10 single point with band energies, 3 runs (7 atoms, 576 k-points, spin-polarised): from 13 s (bands at 46 k-points) to 18 s (bands at 320 k-points) on 16 vCPUs (AMD EPYC), summing to 45 s.", "BoltzTraP2, band interpolation and Boltzmann transport, 2 runs (7 atoms, 12 bands): 3 s (46 irreducible k-points) and 3 s (108 irreducible k-points) on 4 vCPUs (AMD EPYC).", "Together these used 12 vCPU-minutes."]}}